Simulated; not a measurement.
{"formula": "BaSrYBiO6", "space_group": "F-43m", "property": "orbital make-up of the electronic states", "method": {"name": "r²SCAN, with Löwdin's projections of the states", "program": "our DFT code", "known_error": "In our tests on 61 crystals, our DFT code and VASP agreed within 0.05 eV on a centre and 1 point on a share nine times in ten, but another choice of orbitals often changes a share by 10 to 60% of itself, and typically moves a centre by 0.1 eV, or by 0.3 for an early metal's d and 0.7 for a metal's p."}, "notes": ["Our DFT code projects the states on free atoms' orbitals, made orthogonal by Löwdin's method, and our own script averages over energy, so counts and shares are approximate.", "A shell's centre is the mean energy of the middle 80% of its filled states, over all its element's atoms, and its marks are the means around their 10% and 90% points. Its count includes its share of the bonds, so a formally empty shell has one too.", "What a shell has below the lowest energy that is counted, as in the 2s bands of N, O and F, is left out, so its count can be short.", "Energies are from the valence-band top, and states are counted down to −12 eV, or −17 for Ba 5p and Bi 6s. A shell may have gaps between its marks, so its centre is a mean and needn't be a level. Weight in a distant band can pull a mark far out, and the centre too.", "The shares of the highest filled and the lowest empty state are means over any states that are degenerate with them. Those within 0.3 eV can differ, since a flatter band nearby can outweigh that state.", "The rest of the states lies in shells that aren't named, such as most elements' outer s, or in no orbital, as between the atoms. Most metals' empty p shells aren't projected on, so their neighbours' counts and shares take in part of that weight.", "The empty d shells of Ba and Sr are projected on for the shares, and not for the counts.", "The d shells of Ba, Sr and Y are wide enough to take in part of the neighbours' states, so their weight in the filled states can be too high.", "These states are calculated without spin–orbit coupling, which would split Ba 5p and Bi 6p.", "The remaining notes are on the crystal's structure and ground state.", "The gap in r²SCAN is typically 20 to 30% too narrow, by our tests."], "structure": {"cell": {"a": 8.548}, "sites": [["Ba", "4a", 0, 0, 0], ["Sr", "4b", 0.5, 0.5, 0.5], ["Y", "4c", 0.25, 0.25, 0.25], ["Bi", "4d", 0.75, 0.75, 0.75], ["O", "24g", 0.507, 0.25, 0.25]], "relaxed_in": "r²SCAN", "starting_structure": "a calculated one from the Materials Project"}, "values": {"filled_shells": {"Ba 5p": {"electrons_per_atom": 5.9, "centre_eV": -10.74, "lower_mark_eV": -10.8, "upper_mark_eV": -10.4}, "Y 4d": {"electrons_per_atom": 1.4, "centre_eV": -2.26, "lower_mark_eV": -4.9, "upper_mark_eV": -1.1}, "Bi 6s": {"electrons_per_atom": 0.9, "centre_eV": -8.15, "lower_mark_eV": -8.5, "upper_mark_eV": -8.0}, "Bi 6p": {"electrons_per_atom": 1.1, "centre_eV": -3.66, "lower_mark_eV": -4.0, "upper_mark_eV": -2.9}, "O 2p": {"electrons_per_atom": 5.1, "centre_eV": -1.51, "lower_mark_eV": -3.7, "upper_mark_eV": -0.4}}, "shares_within_0.3_eV_of_the_valence_band_top_percent": {"O 2p": 97, "Sr 4d": 1, "Ba 5d": 1, "the rest": 1}, "shares_within_0.3_eV_of_the_conduction_band_bottom_percent": {"O 2p": 42, "Bi 6s": 31, "Y 4d": 11, "the rest": 15}, "shares_of_the_highest_filled_state_percent": {"O 2p": 99, "the rest": 1}, "shares_of_the_lowest_empty_state_percent": {"O 2p": 39, "Bi 6s": 33, "Y 4d": 17, "the rest": 11}}, "ground_state": {"method": "r²SCAN", "program": "our DFT code", "energy_above_hull_meV_per_atom": 52, "magnetic_order": "none"}, "notes_on_the_results": {"notes": ["The highest energy at which Ba 5p holds most of the states is −10.59 eV, and the next band begins 2.10 eV above that.", "The remaining notes are on the crystal's structure and ground state.", "Another structure of this formula, one from the Materials Project in space group P222, lies 34 meV per atom below the crystal."]}, "run_times": {"this_property": ["Our DFT code, r²SCAN single point with density of states, 2 runs (10 atoms, 5×5×5 k-mesh, 11×11×11 k-mesh for the density of states): 9 to 10 s each on 16 vCPUs (AMD EPYC).", "Of these, the runs added for the analysis of the shells (methods run: r²SCAN) used 2.7 vCPU-minutes.", "Of these, the runs added for the analysis of the band edges (methods run: r²SCAN) used 2.4 vCPU-minutes.", "A calculation may also rest on runs that weren't added for it."]}}